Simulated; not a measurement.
{"formula": "MgRh", "space_group": "C2/m", "property": "relaxed structure and formation energy", "method": {"name": "r²SCAN", "program": "dft", "known_error": "On alloys and other crystals with few anions or none in our tests, it missed measured formation enthalpies by 0.05 eV per atom and volumes by 1.5% on average. Its competing phases and elements may have used any of our builds. Put on one zero, their energies agreed within 0.13 meV per atom in nine of ten, but about one magnetic run in fifty ended in another state."}, "notes": ["A learned potential took the relaxation's first steps, and DFT finished it. No distortion of lower symmetry was looked for, except any that an order of spins or orbitals brings, so the crystal may be unstable against one.", "The hull is built from a list of measured and predicted phases of these elements, in the same method. Most of those were relaxed by a learned potential and then loosely by DFT, which in a few left the potential's cell as it was.", "In our tests the cohesive energies of 22 transition metals missed by 0.4 eV per atom on average, and a compound carries its elements' errors in proportion.", "The states at the Fermi level are averaged over about 0.1 eV.", "The formation energy is relative to hcp Mg and fcc Rh."], "values": {"formation_energy_eV_per_atom": -0.414, "energy_above_hull_meV_per_atom": 52, "cohesive_energy_eV_per_atom": 3.99, "band_gap_eV": 0.0, "states_at_fermi_level_per_eV_per_atom": 0.34, "unenhanced_sommerfeld_coefficient_mJ_per_K2_per_mol_of_atoms": 0.81, "density_g_per_cm3": 6.93, "volume_Å3_per_atom": 15.23, "magnetic_order": "none", "dimensions_of_bonding": 3, "is_polar": false, "nearest_neighbours_Å": {"Rh–Rh": 2.65, "Mg–Rh": 2.67}, "neighbours": {"Mg": "7 Rh at 2.67 to 2.78 Å and 5 Mg (1 at 2.86, 2 at 2.91 and 2 at 3.05 Å)", "Rh": "4 Rh (2 at 2.65 and 2 at 2.91 Å) and 7 Mg at 2.67 to 2.78 Å"}, "lowest_mixture_of_other_formulas": [{"formula": "Mg4Rh3", "space_group": "I4/mmm", "share_of_atoms": 0.583, "formation_energy_eV_per_atom": -0.446, "structure_is_by_analogy": true}, {"formula": "Mg2Rh3", "space_group": "C2/m", "share_of_atoms": 0.417, "formation_energy_eV_per_atom": -0.353, "structure_is_by_analogy": true}], "energy_above_that_mixture_meV_per_atom": -7}, "measured": ["Measured on MgRh (Pm-3m): volume 14.88 Å³/atom (diffraction)."], "structure": {"cell": {"a": 9.828, "b": 2.906, "c": 4.573, "beta": 111.07}, "sites": [["Mg", "4i", 0.1097, 0, 0.3072], ["Rh", "4i", 0.3602, 0, 0.1835]], "relaxed_in": "r²SCAN", "before_relaxation": {"source": "a calculated one from the Alexandria database", "space_group": "C2/m", "cell": {"a": 9.873, "b": 2.947, "c": 4.598, "beta": 110.9}, "sites": [["Mg", "4i", 0.1102, 0, 0.3066], ["Rh", "4i", 0.3613, 0, 0.1853]]}}, "notes_on_the_results": {"notes": ["The crystal lies 52 meV per atom above another structure of this formula, a measured one (COD 1539836) in space group Pm-3m. That structure has a formation energy of −0.467 eV per atom and 14.8 Å³ per atom, and is listed with 2 atoms in its primitive cell. On its own mesh of k-points, that structure's gap is zero in r²SCAN.", "No lower state came from starting with parallel spins."]}, "run_times": {"relaxation_and_ground_state": ["The learned potential PET-MAD, first guess at the structure, which DFT may not use (4 atoms): 11 s on 4 vCPUs (AMD EPYC).", "r²SCAN single point, 4 runs (4 atoms): from 11 s (560 k-points, light settings) to 19 s (560 k-points, spin-polarised, light settings) on 4 vCPUs (Intel Xeon), summing to 61 s.", "r²SCAN relaxation, 2 runs (4 atoms): 6 s (648 k-points, 6 steps) and 21 s (3,456 k-points, 5 steps) on 16 vCPUs.", "r²SCAN single point with band energies (4 atoms, 972 k-points, bands at 914 k-points): 7 s on 16 vCPUs (Intel Xeon).", "Together these used 14 vCPU-minutes."]}}